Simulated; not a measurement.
{"formula": "NiCrF6", "space_group": "R-3", "property": "band gap and magnetic moments under pressure", "method": {"name": "r²SCAN+U (U = 2.4 eV on Ni and 1 eV on Cr), from cells of slightly less and more volume with the shape and atoms relaxed, at 0 K", "program": "dft", "known_error": "In our tests of r²SCAN on nine mostly stiff crystals without moments, the gap's dE/d ln V was on average 1.0 eV from the measured one and its dE/dP 7 meV per GPa, though a soft crystal's error per GPa can be many times that, and those tests say nothing of a magnet's slopes."}, "notes": ["The remaining notes are on the crystal's structure and ground state.", "In our tests on five chlorides and bromides, the gap in r²SCAN with a U was up to 1.5 eV too narrow. We have tested no fluoride, whose gap may be several eV too narrow.", "r²SCAN+U can choose the wrong magnetic order, or give one to a crystal that really has none."], "caution": "Some of these results are doubtful; see the notes after them.", "values": {"gap_slope_with_pressure_meV_per_GPa": -5.1, "gap_slope_with_log_volume_eV": 0.17, "least_direct_gap_slope_with_log_volume_eV": 0.21, "log_moment_slope_with_log_volume": -0.01, "hydrostatic_bulk_modulus_GPa": 33.3}, "structure": {"cell": {"a": 4.943, "c": 13.256}, "sites": [["Ni", "3a", 0, 0, 0], ["Cr", "3b", 0, 0, 0.5], ["F", "18f", 0.0176, 0.3814, 0.2466]], "relaxed_in": "r²SCAN+U (U = 2.4 eV on Ni and 1 eV on Cr)", "starting_structure": "a calculated one from the Materials Project"}, "ground_state": {"method": "r²SCAN+U", "program": "dft", "energy_above_hull_meV_per_atom": 0, "band_gap_eV": 1.06, "magnetic_order": "ferrimagnetic"}, "notes_on_the_results": {"notes": ["With 2% less and more volume (steps of 0.02 in ln V), and the shape and atoms relaxed, in the same magnetic order, the pressure changes by +0.71 and −0.62 GPa, which is a bulk modulus of 33.3 GPa. Each 1% of volume changes a by 0.49% and c by 0.01%.", "The r²SCAN+U gap changes by −4 meV when squeezed and by +3 meV when stretched, so dE/d ln V is 0.17 eV and dE/dP is −5.1 meV per GPa.", "The least direct gap changes by −5 meV when squeezed and by +4 meV when stretched, so its dE/d ln V is 0.21 eV and its dE/dP is −6.2 meV per GPa.", "The integral of the spin density's size, which is 0.51 μB per atom, changes by +0.02% when squeezed and by −0.03% when stretched, so d ln m/d ln V is −0.01.", "A slope of under 1 eV in the volume is within the method's error, so even its sign is unsure."]}, "run_times": {"this_property": ["r²SCAN+U relaxation in a fixed cell, 5 runs (8 atoms, 432 k-points, spin-polarised): from 10 s (3 steps) to 20 s (4 steps) on 16 vCPUs (AMD EPYC), summing to 71 s.", "r²SCAN+U single point with band energies (8 atoms, 432 k-points, bands at 43 k-points, spin-polarised): 20 s on 4 vCPUs (AMD EPYC).", "r²SCAN+U single point with band energies, 2 runs (8 atoms, 432 k-points, bands at 43 k-points, spin-polarised): 8 to 10 s each on 16 vCPUs (AMD EPYC).", "Together these used 25 vCPU-minutes."]}}